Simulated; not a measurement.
{"formula": "Gd5Sn4", "space_group": "Pnma", "property": "Mössbauer parameters", "of": {"nucleus": "119Sn"}, "method": {"name": "r²SCAN", "program": "dft", "known_error": "In our tests its isomer shifts missed 27 measured ones by 0.12 mm/s on average, and its splittings were typically a quarter off, and too large for tin(II)."}, "notes": ["The parameters are for atoms at rest. Velocities are for the γ ray of 23.87 keV. The splitting has the sign of eQVzz, for the excited level's tabulated quadrupole moment Q of −132 mb (Stone, IAEA, INDC(NDS)-0833, 2021). A site's number counts its element's sites in the structure's order.", "The hyperfine field rests on the calculated magnetic order, leaves out its orbital and dipolar parts, and isn't given as a value. At Sb in Pd₂MnSb it was 15% too large (Phys. Rev. C 13, OSTI 7362589).", "The isomer shift is against CaSnO₃ or SnO₂, from the density at the nucleus by a straight line that is fitted to the measured shifts of 27 sites. How well it ranks similar crystals hasn't been tested.", "Spin–orbit coupling is left out, which can move the gradients at and beside Gd and Sn. In our tests it moved some heavy elements' by next to nothing, and Bi's in Bi₂Se₃ by over half.", "The gradients are those of the magnetic state, whose order, uneven filling of the orbitals or slight distortion can give a site a gradient or an asymmetry that the structure's symmetry forbids.", "The remaining notes are on the crystal's structure and ground state.", "r²SCAN can choose the wrong magnetic order in a metal."], "structure": {"cell": {"a": 7.99, "b": 15.623, "c": 8.304}, "sites": [["Gd", "4c", 0.1585, 0.25, -0.001], ["Gd", "8d", -0.0035, 0.0935, 0.6818], ["Gd", "8d", 0.1656, 0.6251, 0.83], ["Sn", "4c", 0.0321, 0.25, 0.3968], ["Sn", "4c", 0.2914, 0.25, 0.6452], ["Sn", "8d", 0.1723, 0.0402, 0.0341]], "relaxed_in": "r²SCAN", "starting_structure": "a calculated one from the Open Quantum Materials Database"}, "values": {"sites": {"Sn1": {"isomer_shift_mm_per_s": 1.84, "quadrupole_splitting_mm_per_s": -1.23, "Vzz_1e21_V_per_m2": 14.7, "asymmetry": 0.2, "Vzz_axis": "at 16° to its shortest bond (to Sn)", "contact_hyperfine_field_T": null}, "Sn2": {"isomer_shift_mm_per_s": 1.84, "quadrupole_splitting_mm_per_s": -1.7, "Vzz_1e21_V_per_m2": 20.0, "asymmetry": 0.39, "Vzz_axis": "towards a neighbouring Sn", "contact_hyperfine_field_T": null}, "Sn3": {"isomer_shift_mm_per_s": 1.87, "quadrupole_splitting_mm_per_s": -1.66, "Vzz_1e21_V_per_m2": 19.2, "asymmetry": 0.54, "Vzz_axis": "towards a neighbouring Sn", "contact_hyperfine_field_T": null}}, "mean_isomer_shift_mm_per_s": 1.85}, "ground_state": {"method": "r²SCAN", "program": "dft", "energy_above_hull_meV_per_atom": 0, "magnetic_order": "ferromagnetic"}, "notes_on_the_results": {"notes": ["At Sn1 the calculation gives a contact hyperfine field of −35.8 T, counted as positive along the crystal's net spin moment.", "At Sn2 the calculation gives a contact hyperfine field of −46.1 T, counted as positive along the crystal's net spin moment.", "At Sn3 the calculation gives a contact hyperfine field of −36.1 T, counted as positive along the crystal's net spin moment.", "By Löwdin's projections, Sn1's valence shell holds 1.32 s and 3.12 p electrons, of which the p orbital along the axis of Vzz holds 0.90 electrons, and the two across it 1.11 each on average; Sn2's valence shell holds 1.34 s and 3.10 p electrons, of which the p orbital along the axis of Vzz holds 0.84 electrons, and the two across it 1.13 each on average; Sn3's valence shell holds 1.36 s and 3.13 p electrons, of which the p orbital along the axis of Vzz holds 0.87 electrons, and the two across it 1.13 each on average. These counts move charge from anions to cations, so they compare only between sites with like neighbours, and to about 0.03 electron. In our tests such counts followed large changes of a gradient, but not always those of about 10%. In a few test crystals an s electron was worth about +3.6 mm/s of shift, and a p electron −0.4."]}, "run_times": {"this_property": ["r²SCAN single point with electric field gradients, 2 runs (36 atoms, spin-polarised): 6.8 min (100 k-points) and 6.8 min (72 k-points) on 16 vCPUs (Intel Xeon).", "r²SCAN single point (36 atoms, 100 k-points, spin-polarised): 16 min on 16 vCPUs (Intel Xeon).", "Together these used 7.9 vCPU-hours."]}}